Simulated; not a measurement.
{"step": "CH2NH2* → CH2* + NH2*", "face": "ZrSi₂(021)", "about": "Part of a network of reactions for the thermal atomic layer deposition of ZrSi2 on itself. The slab was cut from the crystal at rev-vdW-DF2's lattice (a = 3.698, b = 14.789, c = 3.674 Å), and is 8.9 Å thick, with its lowest 56% of atoms held and Si outermost. In rev-vdW-DF2 it had the lowest surface energy, by only 2.8%, of 36 endings of 9 low-index faces that aren't polar, each in its smallest cell, at chemical potentials midway between those of the film's equilibria with its two neighbouring solids. In rev-vdW-DF2's tests of this slab with Cl, CO and an adatom, a finer k-mesh than the energies' moved an energy of adsorption by up to 0.02 eV (1.3%), a wider cell (where the site was the same) by 0.03 eV (2.3%), and more held layers by 0.10 eV (7.1%), where the percentages are of those energies' mean size. By rev-vdW-DF2's static energies this ending would take up more Si even at the film's Si-poor limit, so a lone fragment here binds to a face that would probably be partly covered.", "method": "Plane-wave PAW DFT in our DFT code. rev-vdW-DF2 made the structures and vibrations, from starts that learned potentials proposed, and r²SCAN+rVV10, optB88-vdW and RPBE are single points on those structures. optB88-vdW is close kin to rev-vdW-DF2, so their agreement shows little, and RPBE has no dispersion, so it binds large fragments too weakly. A star marks what is adsorbed. Each fragment is alone in its cell on a clean face, where a film that grows is crowded and rough. Energies are electronic, with no zero-point energy unless they say so. The slab is Zr18Si36, with its lowest 30 atoms held, in a cell of 0.92 nm² by 25 Å, with a dipole correction. Its k-mesh is 2×2 shifted for structures and 3×3 for energies, which are extrapolated from a Gaussian smearing of 0.2 eV. Each energy had a search for lower electronic states. rev-vdW-DF2's also tested for a magnet, and the other methods have spin only where it found one. Wavenumbers are with the slab held still, so by the reduced mass the stretch of a bond to one of its atoms is too low, by up to about half where that atom is much the lighter. Reactants and products are each at their lowest found, and apart, from runs that aren't among those timed here. Atoms count as bonded within 1.22 times the sum of their covalent radii plus 0.1 Å, and hollows of different stacking aren't told apart.", "search": "The learned potential PET-MAD began 18 scans and 40 guesses with the bonds half made, and refined the lowest, which it also tried at 24 other places. Another learned potential climbed from 32 copies of the lowest tops. DFT tried 3 of the lowest paths, and a lower one may exist. Moves between sites and conformers are taken to be faster than the step. One calculator jumped between all these structures, which is the likely cause of any warning on its trajectory's energy.", "known_errors": ["Against 15 barriers of small molecules on Ru, Rh, Ir and NiAl, derived from measurements (three are those of functionals that match molecular beams, one of them RPBE), the mean absolute error was 0.41 eV (46% of the mean size) in rev-vdW-DF2, 0.50 (55%) in r²SCAN+rVV10, 0.35 (39%) in optB88-vdW and 0.16 (18%) in RPBE. On average rev-vdW-DF2 put the 7 from the gas 0.56 eV (77%) too low, the 5 splittings on the surface 0.29 eV (31%) too low and the 3 recombinations 0.28 eV (22%) too high. In rev-vdW-DF2, 29 differences between them of over 0.2 eV (0.87 on average) were 58% off, and 86% had the right sign. So rev-vdW-DF2 missed our pass mark (0.2 eV and 25%, with differences under 50% off and 85% right in sign). RPBE met it. Trends between faces are barely tested. No measured case had a halogen, a precursor or a large ligand, or was on Mo or a silicide.", "A random 162 steps were searched again on PET-MAD alone, about three times as hard and from another seed. In rev-vdW-DF2 its top was over 0.1 eV lower (about 14% of a typical barrier) in 24, and that much higher in 11. Only 10 of the lower ones were converged saddles that lead to the products, and those were at most 0.5 eV lower.", "As a test of the program alone, VASP made r²SCAN+rVV10 single points on the same structures for 1099 steps of smaller fragments without spin. Its barriers differed from our DFT code's by a mean 0.004 eV (0.6% of their mean size), and by at most 0.03."], "outcome": "The top is a saddle that was converged on DFT's forces, with a negative curvature along its mode. DFT relaxations from its two sides gave the structures before and after it. Those could stop at 0.05 eV/Å, so either may be a shelf and no true minimum.", "top_above_the_reactants_eV": {"rev-vdW-DF2": 1.6, "r²SCAN+rVV10": 1.73, "optB88-vdW": 1.59, "RPBE": 1.69, "range": "0.14 eV, 8% of their mean size (0.14 eV without RPBE)"}, "reaction_energy_eV": {"rev-vdW-DF2": -0.83, "r²SCAN+rVV10": -0.95, "optB88-vdW": -0.85, "RPBE": -0.77, "range": "0.18 eV, 21% of their mean size (0.12 eV without RPBE)", "signs": "agree"}, "rates": {"about": "By transition-state theory, at kT/h over the highest in free energy of the top and the two sides, with no tunnelling, diffusion or count of equivalent paths. Where two fragments meet, a constant is per site, and is to be multiplied by both coverages. The adsorbate's atoms vibrate harmonically on a rigid slab, with imaginary modes and those under 50 cm⁻¹ raised to that, which understates the entropy of what is loosely bound.", "°C": [200, 300, 400], "forward": {"rev-vdW-DF2_zero_point_change_to_the_top_eV": -0.13, "rev-vdW-DF2_prefactor_over_the_top_at_300_°C_per_s": "9.7e+12", "log10_rate_constant_per_s": {"rev-vdW-DF2": [-2.8, 0.0, 2.0], "r²SCAN+rVV10": [-4.2, -1.1, 1.0], "optB88-vdW": [-2.7, 0.1, 2.1], "RPBE": [-3.7, -0.7, 1.4], "range": [1.5, 1.2, 1.1], "range_without_RPBE": [1.5, 1.2, 1.1]}}, "backward": {"rev-vdW-DF2_zero_point_change_to_the_top_eV": 0.0, "rev-vdW-DF2_prefactor_over_the_top_at_300_°C_per_s": "8.0e+12", "log10_rate_constant_per_s": {"rev-vdW-DF2": [-12.9, -8.4, -5.2], "r²SCAN+rVV10": [-15.7, -10.7, -7.2], "optB88-vdW": [-13.1, -8.6, -5.4], "RPBE": [-13.3, -8.7, -5.5], "range": [2.8, 2.3, 2.0], "range_without_RPBE": [2.8, 2.3, 2.0]}}}, "in_rev-vdW-DF2": {"apart": {"CH2NH2*": "C to 1 Si; N to 1 Zr", "CH2*": "C to 1 Si and 1 Zr", "NH2*": "N to 1 Si and 1 Zr"}, "along_the_path": {"before": {"eV_against_the_top_on_the_structures_mesh": -1.54, "parting_C1–N4_Å": 1.48, "bonded": "C to 1 Si; N to 1 Zr"}, "top": {"eV_against_the_top_on_the_structures_mesh": 0.0, "parting_C1–N4_Å": 2.08, "bonded": "C to 1 Si and 1 Zr; N to 1 Zr"}, "after": {"eV_against_the_top_on_the_structures_mesh": -1.32, "parting_C1–N4_Å": 2.87, "bonded": "C to 1 Si and 1 Zr; N to 1 Si and 1 Zr"}}, "at_the_top": {"bonds_to_the_slab_Å": {"C1–Si(s)": [1.86], "C1–Zr(s)": [2.7], "N4–Zr(s)": [2.22]}, "own_bonds_Å": {"C1–H2": 1.09, "C1–H3": 1.1, "N4–H5": 1.03, "N4–H6": 1.03}, "bader_charge_e": -1.01, "bader_charges_e": {"C1": -0.8, "H2": 0.05, "H3": 0.06, "N4": -1.06, "H5": 0.38, "H6": 0.37}, "work_function_eV": {"clean": 4.95, "with_it": 4.18}, "d_band_centre_of_the_bonded_atoms_when_clean_eV": 1.3, "largest_move_of_a_slab_atom_Å": 0.24, "wavenumbers_cm-1": "522i 124 165 216 418 523 545 602 745 794 891 910 1316 1471 2992 3076 3292 3411", "structure_Å": "C1 0.00 0.00 0.99; H2 -0.06 -0.72 1.81; H3 0.29 1.00 1.34; N4 -2.08 0.02 0.96; H5 -2.30 0.55 1.81; H6 -2.13 -0.98 1.17; Zr(s) -1.57 0.91 -1.02; Si(s) 0.73 -0.65 -0.59"}}, "run_times": ["a search for a fragment's poses with the learned potential PET-MAD (60 atoms): 131 s on 16 vCPUs (Intel Xeon).", "a search for a step's saddles with the learned potential PET-MAD (60 atoms): 499 s on 16 vCPUs (Intel Xeon).", "rev-vdW-DF2 search for a saddle and its ends in our DFT code, with the learned potential PET-MAD choosing the steps, 2 runs (60 atoms): 275 to 859 s each on 16 vCPUs (AMD EPYC, Intel Xeon).", "rev-vdW-DF2 relaxation of a slab in our DFT code (54 atoms): 18 s on 16 vCPUs (AMD EPYC).", "rev-vdW-DF2 single point on a slab in our DFT code, with a search for lower electronic states, 3 runs (54 to 60 atoms): 11 to 237 s each on 16 vCPUs (AMD EPYC, Intel Xeon).", "r²SCAN+rVV10 single point on a slab in our DFT code, with a search for lower electronic states, 2 runs (54 to 60 atoms): 59 to 105 s each on 16 vCPUs (AMD EPYC, Intel Xeon).", "optB88-vdW single point on a slab in our DFT code, with a search for lower electronic states, 2 runs (54 to 60 atoms): 24 to 50 s each on 16 vCPUs (AMD EPYC, Intel Xeon).", "RPBE single point on a slab in our DFT code, with a search for lower electronic states, 2 runs (54 to 60 atoms): 16 to 21 s each on 16 vCPUs (AMD EPYC, Intel Xeon).", "searches for saddles and their ends with a learned potential, and not DFT (60 atoms): 19 s on one shared H100.", "rev-vdW-DF2 force constants of an adsorbate by finite differences in our DFT code (60 atoms): 337 s on 16 vCPUs (Intel Xeon)."]}